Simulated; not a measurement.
{"formula": "Y6Sn2TeSe3", "space_group": "C2/m", "property": "optical response and colour of a metal", "method": {"name": "r²SCAN+rVV10", "program": "dft", "known_error": "In our tests on 21 metals, its reflectance near 633 nm missed the measured one by 4 percentage points in the median, but by 19 to 28 in copper, TiN and AuAl₂, and in an earlier test by 38 in VN."}, "notes": ["The spectrum is that of independent particles, without local fields or spin–orbit coupling. The free electrons' damping isn't calculated, but taken as 0.1 eV. The transitions between bands are smeared by 0.1 eV, and their lifetimes, which would smooth peaks and dips, are left out.", "A reflectance is a flat surface's at normal incidence, and the colour is that of its mirror reflection in daylight. They and ε are means over polarisations. The film is free-standing and has that mean ε, and the sunlight is AM1.5G. The sphere is far smaller than the wavelength, and a value for a range is a mean over photon energy.", "The lowest plasmon is taken as the first energy at which ε₁ rises through zero with an ε₂ under 2, or under 5 if that zero is sharp. The strongest peak of energy loss can lie far higher. Over 8 eV ε₁ often grazes zero, so the plasmon can be many eV wide, and another zero could have counted. Its energy hasn't been tested against measurement."], "structure": {"cell": {"a": 18.397, "b": 4.229, "c": 8.462, "beta": 102.87}, "sites": [["Y", "4i", 0.1654, 0, 0.5863], ["Y", "4i", 0.1715, 0, 0.0859], ["Y", "4i", 0.499, 0, 0.7336], ["Sn", "4i", 0.3335, 0, 0.6672], ["Te", "2a", 0, 0, 0], ["Se", "2c", 0, 0, 0.5], ["Se", "4i", 0.3359, 0, 0.1651]], "relaxed_in": "r²SCAN+rVV10", "starting_structure": "a calculated one from the Alexandria database"}, "values": {"unscreened_plasma_energy_of_free_electrons_eV": 3.48, "least_unscreened_plasma_energy_over_polarisations_eV": 3.11, "polarisation_of_plasmon_and_onset": "in the direction in which the crystal conducts best", "lowest_plasmon_eV": 15.34, "interband_onset_eV": null, "reflectance_percent": {"450 nm": 35, "550 nm": 36, "633 nm": 36, "650 nm": 36}, "permittivity_at_633_nm": {"ε1": 4.8, "ε2": 10}, "interband_ε2": {"0.5 eV": 13, "0.75 eV": 11, "1 eV": 9.2, "1.25 eV": 9.9, "1.5 eV": 9.2, "2 eV": 9.8, "3 eV": 8.0, "5 eV": 7.7}, "colour_CIELAB": {"L*": 67, "a*": -1, "b*": 1, "C*": 2}, "sunlight_absorbed_by_an_opaque_piece_percent": 59, "daylight_through_a_10_nm_film_percent": 41, "width_of_hyperbolic_range_eV": 0.0, "absorption_of_a_small_sphere_in_water_um2_per_um3": {"400 to 700 nm": 18, "700 to 1350 nm": 10}, "mean_interband_ε2_from_800_to_2500_nm": 11}, "ground_state": {"method": "r²SCAN+rVV10", "program": "dft", "energy_above_hull_meV_per_atom": 31, "magnetic_order": "none"}, "notes_on_the_results": {"notes": ["The free electrons' plasma energy is 3.48 eV (3.7 along b, 3.6 perpendicular to the bc plane and 3.1 along c). The plasmon is given for light polarised in the direction in which the crystal conducts best. That polarisation's ε₁ first rises through zero at 1.24 eV, but with an ε₂ of 11 that is too damped to count as a plasmon. The lowest zero that is sharp, or has little loss, is the plasmon at 15.34 eV.", "Up to 8 eV, the mean ε₂ of the transitions between bands has a local peak of 7.7 at 5.0 eV. For light polarised in the direction in which the crystal conducts best, the ε₂ of the transitions between bands is already over 1 at 0.3 eV, the lowest energy that is looked at, so no onset is given. A clear window, in which it stays under 1 just above the plasmon, is looked for only where the plasmon lies under 5 eV.", "At 633 nm, by axis, ε is 4.3 + 9.2i along b, 4.5 + 13i at 16° from c and 5.5 + 8.0i at 29° from a. Depending on the polarisation, the reflectance runs from 31 to 42%, a contrast of 11 points.", "The absorption of a small sphere of it in water has no strong, clear peak between 0.5 and 5 eV, but rises to 43 μm² per μm³ by 5 eV. The sphere's plasmon needs ε₁ near −3.5 and a small ε₂.", "From 6.27 eV to 6.62 eV, ε₁ is negative for one polarisation and positive for another, and that is the widest of several such stretches. But to count as hyperbolic it has to be larger in size than ε₂ in both, and no such range is 0.05 eV wide. Within that stretch it comes nearest at 6.49 eV, where ε is −0.36 + 7.0i along b and 0.34 + 7.2i at 34° from a."]}, "run_times": {"this_property": ["r²SCAN+rVV10 single point with independent-particle optics (12 atoms, 200 k-points, 100-point k-mesh for the optics, 198 bands, k·p interpolation between the k-points): 75 s on 16 vCPUs (AMD EPYC)."]}}